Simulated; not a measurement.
{"formula": "ZnSnAsP", "space_group": "I2_12_12_1", "property": "point defect", "of": {"defect": "Al on Zn's site"}, "method": {"name": "r²SCAN supercell at one k-point, searched from several starting structures in PBEsol, corrected for its size, and set against HSE06's band edges", "program": "VASP 6.6.1, with our DFT code for the band edges and the permittivity, and pydefect 0.10.1 for the correction", "known_error": "Twenty donors' levels were 0.15 eV from measured ones on average, but the seven deeper than 0.1 eV were 0.4 off and the worst 1.4; formation energies were 0.5 eV off for Schottky and Frenkel pairs, nearly all in halides, and a like calculation of neutral oxygen vacancies was 0.8 eV off."}, "notes": ["Charges from +1 to −1 were calculated, in a supercell of 48 atoms whose images lie 10.8 Å apart. There, at one mean-value k-point, away from Γ, VASP relaxed eleven defect structures with PBEsol, and then, with r²SCAN, the best at each charge that the defect held. A relaxation stops, often at its first step in the second functional, once it is predicted to gain under 4 meV more in the first or 8 meV in the second, and that gain is counted. One that runs out of steps may have up to 50 meV left. The size correction (after Kumagai and Oba) uses a static permittivity of 14.1 to 14.3 by axis.", "Only the nearest neighbours are listed, so longer bonds may be left out."], "caution": "Some of these results are doubtful; see the notes after them.", "values": {"host_band_gap_eV": 1.14, "stable_charges": [1, 0], "transition_levels": [{"charges": "+1/0", "above_valence_band_eV": 1.13, "below_conduction_band_eV": 0.01, "kind": "shallow donor"}], "formation_energy_with_fermi_level_at_valence_band_top_eV": {"+1": -0.32, "0": 0.81}, "formation_energy_with_fermi_level_in_mid_gap_eV": 0.25, "growth_for_these_energies": {"favours_the_defect": "most", "chemical_potentials_from_elements_at_0_K_eV": {"Al": -1.31, "Zn": -0.74}, "in_equilibrium_with": ["the phases into which the crystal would decompose, in its place", "solid ZnSnAs₂ from the Materials Project", "solid ZnSnP₂ from the Materials Project", "solid AlP from the Materials Project", "solid SnAs (structure by analogy)"]}}, "structure": {"cell": {"a": 5.737, "b": 5.766, "c": 11.557}, "sites": [["Zn", "4c", 0, 0.25, 0.1164], ["Sn", "4c", 0, 0.25, 0.6236], ["As", "4a", 0.779, 0, 0.25], ["P", "4b", 0.25, 0.0169, 0]], "relaxed_in": "r²SCAN", "starting_structure": "a calculated one, made by putting other elements into a structure from the Materials Project or the Crystallography Open Database and relaxing it with the learned potential PET-OMat"}, "ground_state": {"method": "r²SCAN", "program": "our DFT code", "energy_above_hull_meV_per_atom": 5, "magnetic_order": "none"}, "notes_on_the_results": {"notes": ["Aligned by the mean electrostatic potential, HSE06's valence-band top lies 0.22 eV below r²SCAN's, and its conduction-band bottom 0.17 eV above r²SCAN's, whose gap is 0.75 eV with the supercell's settings. These values leave out spin–orbit coupling, which narrows the ground state's gap by 0.06 eV. Unless it is said below, a deep level stays put while those edges move, so its depth changes by that edge's shift.", "The level (+1/0) is shallow: no deeper state of its electron was found by a search that began in PBEsol, and a hydrogen-like model with a calculated band mass of 0.085 free-electron masses binds it by under 0.01 eV.", "At a charge of +1, it has 2 P at 2.41 Å and 2 As at 2.48 Å, where Zn had 2 P at 2.38 Å and 2 As at 2.46 Å.", "These energies put the crystal 5 meV per atom above its competing phases of other formulas, which is within the functional's error, so it is taken as level with them, which narrows the chemical potentials' range or fixes them.", "At a charge of −1 the extra electrons spread widely from each of the search's usual starting structures that settled in PBEsol, whose conduction band lies too low. So four distorted starting structures were relaxed again at a k-point where that band lies 0.08 eV higher. The lowest structure that kept those electrons localised was relaxed in r²SCAN at the usual k-point, and kept them there too.", "With the Fermi level at the valence-band top, the formation energy is 3.21 eV at a charge of −1. By these runs that charge is never stable, and in a larger cell the defect may not keep it.", "With the Fermi level less than 0.32 eV above the valence-band top its energy is below zero, so it would form until it had pushed the Fermi level back.", "The remaining notes are on the crystal's structure and ground state.", "At its size, the gap in r²SCAN is typically 20 to 40% too narrow, by our tests, and can be under half the real one."]}, "run_times": {"this_property": ["Our DFT code, r²SCAN single point (8 atoms, 48 k-points): 7 s on 4 vCPUs (AMD EPYC).", "Our DFT code, HSE06 single point with band energies (8 atoms, 75 k-points, bands at 1 k-point): 56 s on 16 vCPUs (AMD EPYC).", "Our DFT code, r²SCAN single point with band energies (8 atoms, 5×5×5 k-mesh, bands at 4 k-points): 12 s on 4 vCPUs (AMD EPYC).", "Our DFT code, r²SCAN DFPT Γ-point phonons, permittivity and Born charges with their ground state (8 atoms, 200 k-points, further k-points of its own for the field's response): 6.9 min on 16 vCPUs (AMD EPYC).", "pydefect, finite-size charge corrections, 11 runs: 2 to 7 s each on 4 vCPUs, summing to 33 s.", "Its runs, timed or not, include those on the perfect crystal, and any on an element, but not those behind its hull of competing phases."]}}